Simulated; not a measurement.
{"formula": "FeNi3B2", "space_group": "Fmm2", "property": "electric field gradients and quadrupole couplings", "method": {"name": "r²SCAN", "program": "our DFT code", "known_error": "In our tests on 74 crystals, none a known magnet or with a U, 83 quadrupole couplings lay typically 10% from the measured ones, but small ones can be far off, and in four salts with nearly degenerate d orbitals Fe's Mössbauer splittings were mostly 1.6 to 3 times too large."}, "notes": ["The gradients are for atoms at rest. Vzz is the tensor's principal value of largest size. A coupling is the size of eQVzz/h, for the isotope's tabulated quadrupole moment Q (Stone, IAEA, INDC(NDS)-0833, 2021). A site's number counts its element's sites in the structure's order.", "The gradients are those of the magnetic state, whose order, uneven filling of the orbitals or slight distortion can give a site a gradient or an asymmetry that the structure's symmetry forbids. Where it makes a site's atoms differ, the largest is given. An NQR line leaves out the hyperfine field of that order, which would split it.", "The remaining notes are on the crystal's structure and ground state.", "r²SCAN puts the magnetic metals Cr, Fe and Co too low in energy beside many of their compounds, so one that has been made can seem unstable, most of all where that element is among its competing phases.", "r²SCAN can give a metal moments that are too large, or that the real one lacks, and can choose the wrong order."], "caution": "Some of these results are doubtful; see the notes after them.", "structure": {"cell": {"a": 4.16, "b": 7.195, "c": 7.001}, "sites": [["Fe", "4a", 0, 0, 0], ["Ni", "4a", 0, 0, 0.3314], ["Ni", "8c", 0, 0.1666, 0.6638], ["B", "8b", 0.25, 0.25, 0.4129]], "relaxed_in": "r²SCAN", "starting_structure": "a calculated one from the Open Quantum Materials Database"}, "values": {"sites": {"Fe": {"Vzz_1e21_V_per_m2": 3.53, "asymmetry": 0.83}, "Ni1": {"Vzz_1e21_V_per_m2": 1.93, "asymmetry": 0.47, "isotope": "61Ni", "quadrupole_coupling_size_MHz": 7.55, "highest_NQR_line_MHz": 3.91}, "Ni2": {"Vzz_1e21_V_per_m2": 2.94, "asymmetry": 0.39, "isotope": "61Ni", "quadrupole_coupling_size_MHz": 11.5, "highest_NQR_line_MHz": 5.9}, "B": {"Vzz_1e21_V_per_m2": 0.75, "asymmetry": 0.06, "Vzz_axis": "towards a neighbouring B", "isotope": "11B", "quadrupole_coupling_size_MHz": 0.736, "highest_NQR_line_MHz": 0.368}}}, "ground_state": {"method": "r²SCAN", "program": "our DFT code", "energy_above_hull_meV_per_atom": 49, "magnetic_order": "ferromagnetic", "kind_of_order_is_decided_in_this_method": false}, "notes_on_the_results": {"notes": ["Among the atoms of B, Vzz lies along 2 different directions.", "By Löwdin's projections, B's p orbital along the axis of Vzz holds 0.82 electrons, and the two across it 1.02 each on average. These counts move charge from anions to cations, so they compare only between sites with like neighbours, and to about 0.03 electron. In our tests such counts followed large changes of a gradient, but not always those of about 10%.", "The gradient at Ni1 and Ni2 is less sure than the known error says. In our repeats of gradients over 0.3 × 10²¹ V/m² that passed our other checks, our DFT code's and VASP's sizes differed by over a quarter at 17 of 48 sites of Ni and 12 of 44 of Ir, against 4% of all others.", "At Fe, Ni1 and Ni2, a coarser mesh of k-points may change the gradient by up to a quarter, or by 0.04 × 10²¹ V/m² where it is small.", "Where the asymmetry is near 1, Vzz's sign and axis say little.", "The remaining notes are on the crystal's structure and ground state.", "The magnetic order is undecided, since the lowest states are too close to rank with confidence."]}, "run_times": {"this_property": ["Our DFT code, r²SCAN single point with electric field gradients, 2 runs (6 atoms, spin-polarised): 62 s (16×16×16 k-mesh) and 2.3 min (20×20×20 k-mesh) on 16 vCPUs (AMD EPYC).", "Our DFT code, r²SCAN single point (6 atoms, 12×12×12 k-mesh, spin-polarised): 98 s on 4 vCPUs (AMD EPYC).", "Together these used 60 vCPU-minutes."]}}